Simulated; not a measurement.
{"formula": "C16H19BrO2S", "space_group": "P-1", "property": "electric field gradients and quadrupole couplings", "method": {"name": "r²SCAN+rVV10", "program": "dft", "known_error": "In our tests on 74 crystals, 83 quadrupole couplings of various elements lay typically 10% from the measured ones, and within 25% four times in five, though small ones can be far off."}, "notes": ["The gradients are for atoms at rest. Vzz is the tensor's principal value of largest size. A coupling is the size of eQVzz/h, for the isotope's tabulated quadrupole moment Q (Stone, IAEA, INDC(NDS)-0833, 2021). A site's number counts its element's sites in the structure's order.", "Our tests had no ²H. Where water or a CH₃, NH₃ or NH₄ group turns, a measured coupling is an average, and can be far smaller.", "The remaining notes are on the crystal's structure and ground state.", "In a crystal of molecules, the gap in r²SCAN+rVV10 was typically 35 to 45% narrower than by G₀W₀ in our tests."], "caution": "Some of these results are doubtful; see the notes after them.", "structure": {"cell": {"a": 6.406, "b": 11.023, "c": 11.807, "alpha": 103.82, "beta": 101.96, "gamma": 107.85}, "sites": [["C", "2i", 0.0088, 0.1606, 0.4447], ["C", "2i", 0.0113, 0.4531, 0.3231], ["C", "2i", 0.0814, 0.1552, 0.3404], ["C", "2i", 0.1179, 0.8397, 0.1488], ["C", "2i", 0.1384, 0.8461, 0.0238], ["C", "2i", 0.1496, 0.2394, 0.5619], ["C", "2i", 0.151, 0.7148, 0.1712], ["C", "2i", 0.2538, 0.5453, 0.3774], ["C", "2i", 0.3059, 0.2331, 0.3498], ["C", "2i", 0.3664, 0.8395, 0.0096], ["C", "2i", 0.3746, 0.3172, 0.5725], ["C", "2i", 0.3771, 0.7084, 0.1541], ["C", "2i", 0.3977, 0.2284, 0.2431], ["C", "2i", 0.3945, 0.7124, 0.0283], ["C", "2i", 0.4247, 0.5911, 0.3279], ["C", "2i", 0.4439, 0.3133, 0.4675], ["H", "2i", 0.0149, 0.6109, 0.7688], ["H", "2i", 0.0367, 0.6094, 0.6205], ["H", "2i", -0.0038, 0.7607, 0.9523], ["H", "2i", 0.0372, 0.9101, 0.7488], ["H", "2i", 0.0506, 0.1624, 0.8434], ["H", "2i", 0.0067, 0.6246, 0.1072], ["H", "2i", 0.1036, 0.4914, 0.685], ["H", "2i", 0.0906, 0.24, 0.6413], ["H", "2i", 0.1219, 0.9381, 0.0103], ["H", "2i", 0.1466, 0.7156, 0.2633], ["H", "2i", 0.2476, 0.9304, 0.2205], ["H", "2i", 0.2646, 0.162, 0.1578], ["H", "2i", 0.2602, 0.6227, 0.9577], ["H", "2i", 0.3782, 0.8426, 0.9192], ["H", "2i", 0.4699, 0.3284, 0.2349], ["H", "2i", 0.4415, 0.2919, 0.981], ["H", "2i", 0.4625, 0.8093, 0.7445], ["H", "2i", 0.4754, 0.2103, 0.7738], ["H", "2i", 0.5089, 0.9285, 0.0769], ["O", "2i", 0.3307, 0.6029, 0.5022], ["O", "2i", 0.3639, 0.4414, 0.8367], ["S", "2i", 0.4026, 0.5519, 0.1712], ["Br", "2i", 0.3005, 0.9456, 0.5733]], "relaxed_in": "r²SCAN+rVV10", "starting_structure": "a measured one from the Crystallography Open Database"}, "values": {"sites": {"C1": {"Vzz_1e21_V_per_m2": -3.24, "asymmetry": 0.88}, "C2": {"Vzz_1e21_V_per_m2": 1.17, "asymmetry": 0.21}, "C3": {"Vzz_1e21_V_per_m2": 1.69, "asymmetry": 0.17}, "C4": {"Vzz_1e21_V_per_m2": -0.5, "asymmetry": 0.81}, "C5": {"Vzz_1e21_V_per_m2": -0.25, "asymmetry": 0.19}, "C6": {"Vzz_1e21_V_per_m2": 1.98, "asymmetry": 0.29}, "C7": {"Vzz_1e21_V_per_m2": 0.82, "asymmetry": 0.76}, "C8": {"Vzz_1e21_V_per_m2": -3.72, "asymmetry": 0.4}, "C9": {"Vzz_1e21_V_per_m2": 2.37, "asymmetry": 0.19}, "C10": {"Vzz_1e21_V_per_m2": -0.35, "asymmetry": 0.58}, "C11": {"Vzz_1e21_V_per_m2": 2.03, "asymmetry": 0.51}, "C12": {"Vzz_1e21_V_per_m2": 2.08, "asymmetry": 0.08}, "C13": {"Vzz_1e21_V_per_m2": 0.9, "asymmetry": 0.19}, "C14": {"Vzz_1e21_V_per_m2": 0.82, "asymmetry": 0.72}, "C15": {"Vzz_1e21_V_per_m2": 0.94, "asymmetry": 0.82}, "C16": {"Vzz_1e21_V_per_m2": -3.29, "asymmetry": 0.88}, "H1": {"Vzz_1e21_V_per_m2": 2.82, "asymmetry": 0.04, "isotope": "2H", "quadrupole_coupling_size_MHz": 0.195, "highest_NQR_line_MHz": 0.148}, "H2": {"Vzz_1e21_V_per_m2": 2.78, "asymmetry": 0.05, "isotope": "2H", "quadrupole_coupling_size_MHz": 0.192, "highest_NQR_line_MHz": 0.146}, "H3": {"Vzz_1e21_V_per_m2": 2.69, "asymmetry": 0.01, "isotope": "2H", "quadrupole_coupling_size_MHz": 0.186, "highest_NQR_line_MHz": 0.14}, "H4": {"Vzz_1e21_V_per_m2": 2.9, "asymmetry": 0.09, "isotope": "2H", "quadrupole_coupling_size_MHz": 0.201, "highest_NQR_line_MHz": 0.155}, "H5": {"Vzz_1e21_V_per_m2": 2.75, "asymmetry": 0.02, "isotope": "2H", "quadrupole_coupling_size_MHz": 0.19, "highest_NQR_line_MHz": 0.144}, "H6": {"Vzz_1e21_V_per_m2": 2.68, "asymmetry": 0.03, "isotope": "2H", "quadrupole_coupling_size_MHz": 0.185, "highest_NQR_line_MHz": 0.14}, "H7": {"Vzz_1e21_V_per_m2": 2.67, "asymmetry": 0.05, "isotope": "2H", "quadrupole_coupling_size_MHz": 0.184, "highest_NQR_line_MHz": 0.14}, "H8": {"Vzz_1e21_V_per_m2": 2.91, "asymmetry": 0.06, "isotope": "2H", "quadrupole_coupling_size_MHz": 0.201, "highest_NQR_line_MHz": 0.154}, "H9": {"Vzz_1e21_V_per_m2": 2.76, "asymmetry": 0.01, "isotope": "2H", "quadrupole_coupling_size_MHz": 0.191, "highest_NQR_line_MHz": 0.144}, "H10": {"Vzz_1e21_V_per_m2": 2.77, "asymmetry": 0.04, "isotope": "2H", "quadrupole_coupling_size_MHz": 0.192, "highest_NQR_line_MHz": 0.145}, "H11": {"Vzz_1e21_V_per_m2": 2.7, "asymmetry": 0.02, "isotope": "2H", "quadrupole_coupling_size_MHz": 0.187, "highest_NQR_line_MHz": 0.141}, "H12": {"Vzz_1e21_V_per_m2": 2.84, "asymmetry": 0.04, "isotope": "2H", "quadrupole_coupling_size_MHz": 0.196, "highest_NQR_line_MHz": 0.149}, "H13": {"Vzz_1e21_V_per_m2": 2.69, "asymmetry": 0.05, "isotope": "2H", "quadrupole_coupling_size_MHz": 0.186, "highest_NQR_line_MHz": 0.142}, "H14": {"Vzz_1e21_V_per_m2": 2.79, "asymmetry": 0.02, "isotope": "2H", "quadrupole_coupling_size_MHz": 0.193, "highest_NQR_line_MHz": 0.146}, "H15": {"Vzz_1e21_V_per_m2": 2.75, "asymmetry": 0.03, "isotope": "2H", "quadrupole_coupling_size_MHz": 0.19, "highest_NQR_line_MHz": 0.144}, "H16": {"Vzz_1e21_V_per_m2": 2.75, "asymmetry": 0.02, "isotope": "2H", "quadrupole_coupling_size_MHz": 0.19, "highest_NQR_line_MHz": 0.143}, "H17": {"Vzz_1e21_V_per_m2": 2.76, "asymmetry": 0.03, "isotope": "2H", "quadrupole_coupling_size_MHz": 0.191, "highest_NQR_line_MHz": 0.145}, "H18": {"Vzz_1e21_V_per_m2": 2.63, "asymmetry": 0.02, "isotope": "2H", "quadrupole_coupling_size_MHz": 0.181, "highest_NQR_line_MHz": 0.137}, "H19": {"Vzz_1e21_V_per_m2": 2.72, "asymmetry": 0.02, "isotope": "2H", "quadrupole_coupling_size_MHz": 0.188, "highest_NQR_line_MHz": 0.142}, "O1": {"Vzz_1e21_V_per_m2": 14.2, "asymmetry": 0.3, "isotope": "17O", "quadrupole_coupling_size_MHz": 8.81, "highest_NQR_line_MHz": 2.6}, "O2": {"Vzz_1e21_V_per_m2": 16.6, "asymmetry": 0.29, "isotope": "17O", "quadrupole_coupling_size_MHz": 10.3, "highest_NQR_line_MHz": 3.03}, "S": {"Vzz_1e21_V_per_m2": -18.8, "asymmetry": 0.3, "isotope": "33S", "quadrupole_coupling_size_MHz": 31.5, "highest_NQR_line_MHz": 16.0}, "Br": {"Vzz_1e21_V_per_m2": 73.3, "asymmetry": 0.02, "Vzz_axis": "towards a neighbouring C", "isotope": "79Br", "quadrupole_coupling_size_MHz": 547, "highest_NQR_line_MHz": 273}}}, "ground_state": {"method": "r²SCAN+rVV10", "program": "dft", "energy_above_hull_meV_per_atom": 163, "magnetic_order": "none"}, "notes_on_the_results": {"notes": ["By Löwdin's projections, Br's p orbital along the axis of Vzz holds 1.21 electrons, and the two across it 1.94 each on average. These counts move charge from anions to cations, so they compare only between sites with like neighbours, and to about 0.03 electron. In our tests such counts followed large changes of a gradient, but not always those of about 10%.", "Where the asymmetry is near 1, Vzz's sign and axis say little."]}, "run_times": {"this_property": ["r²SCAN+rVV10 single point with electric field gradients (78 atoms, 72 k-points): 48 s on 16 vCPUs (AMD EPYC).", "r²SCAN+rVV10 single point (78 atoms, 72 k-points): 2.4 min on 16 vCPUs (Intel Xeon).", "Together these used 51 vCPU-minutes."]}}